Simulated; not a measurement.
{"formula": "MoFeSi", "space_group": "F-43m", "property": "phonon spectrum", "method": {"name": "harmonic phonons by finite displacements in r²SCAN", "program": "Our DFT code for the forces and phonopy 4.13 for the interpolation, with our own scripts for the force constants and sums", "known_error": "In our tests on crystals that r²SCAN makes metals without moments, the entropy at 298 K was typically 2% from the measured one and at worst 13% too low (13 crystals), the highest optical frequency at Γ, without any longitudinal shift, typically 4% and at worst 14% (14), and the zone's boundary wasn't tested."}, "notes": ["The force constants are from frozen waves at 6 distinct wavevectors, on a superlattice that is at least 11 Å across.", "The electrons are smeared by 0.15 eV, which weakens any anomaly that comes from the Fermi surface.", "The sums over the modes are given whether or not the crystal survives to each temperature, and leave out anharmonicity, thermal expansion and the electrons' part.", "The k-points can move a metal's low modes far: in our tests a denser mesh raised one by half in one metal, and made a large imaginary one real in another.", "An instability that the Fermi surface causes between the calculated wavevectors could be missed, as could a weak one to a uniform strain.", "The Debye temperature is that of a Debye spectrum with the same mean frequency, and can lie far from the usual one, which rests on the sound waves.", "The dispersion's lines are in the reciprocal axes of the conventional cell, and run from Γ up to the wave that doubles the primitive cell. A point with * is interpolated, which is least sure for the lowest branches, and can make a real mode imaginary.", "The remaining notes are on the crystal's structure and ground state.", "r²SCAN puts the magnetic metals Cr, Fe and Co too low in energy beside many of their compounds, so one that has been made can seem unstable, most of all where that element is among its competing phases."], "caution": "Some of these results are doubtful; see the notes after them.", "values": {"has_imaginary_modes": false, "highest_frequency_cm-1": 441, "optical_frequencies_at_gamma_cm-1": [273, 273, 273, 361, 361, 361], "frequencies_at_zone_boundary_cm-1": {"L": [172, 172, 254, 261, 261, 356, 362, 362, 372], "X": [180, 189, 189, 248, 248, 369, 369, 377, 382]}, "dispersion_cm-1": {"(ζ, 0, 0)": {"ζ = 0": [0, 0, 0, 273, 273, 273, 361, 361, 361], "ζ = 1/4*": [62, 62, 117, 280, 280, 289, 359, 359, 387], "ζ = 1/2": [118, 118, 187, 284, 284, 299, 357, 357, 435], "ζ = 3/4*": [164, 164, 192, 266, 266, 326, 365, 365, 432], "ζ = 1": [180, 189, 189, 248, 248, 369, 369, 377, 382]}, "(ζ, ζ, 0)": {"ζ = 0": [0, 0, 0, 273, 273, 273, 361, 361, 361], "ζ = 1/4*": [89, 99, 150, 279, 286, 305, 358, 369, 386], "ζ = 1/2": [159, 162, 227, 253, 290, 331, 365, 366, 393], "ζ = 3/4*": [183, 199, 212, 233, 275, 339, 364, 378, 387], "ζ = 1": [180, 189, 189, 248, 248, 369, 369, 377, 382]}, "(ζ, ζ, ζ)": {"ζ = 0": [0, 0, 0, 273, 273, 273, 361, 361, 361], "ζ = 1/8*": [63, 63, 94, 278, 278, 291, 363, 363, 370], "ζ = 1/4*": [115, 115, 175, 282, 282, 318, 365, 365, 385], "ζ = 3/8*": [154, 154, 232, 272, 272, 340, 363, 363, 385], "ζ = 1/2": [172, 172, 254, 261, 261, 356, 362, 362, 372]}}, "density_of_states": {"bin_width_cm-1": 25, "percent_of_modes": [0, 0, 0, 1, 2, 3, 7, 11, 6, 6, 9, 10, 4, 6, 21, 9, 3, 1]}, "mean_frequency_cm-1": 280, "mean_frequency_by_element_cm-1": {"Mo": 216, "Fe": 287, "Si": 337}, "debye_temperature_of_the_mean_frequency_K": 537, "widest_gap_cm-1": 0, "zero_point_energy_meV_per_atom": 52.1, "vibrational_free_energy_meV_per_atom": {"50 K": 52, "100 K": 51, "200 K": 42, "298 K": 25, "600 K": -68, "1000 K": -248}, "vibrational_entropy_J_per_K_mol_atoms": {"50 K": 0.6, "100 K": 3.8, "200 K": 13.0, "298 K": 20.9, "600 K": 36.9, "1000 K": 49.3}, "isochoric_heat_capacity_J_per_K_mol_atoms": {"50 K": 1.8, "100 K": 8.5, "200 K": 17.8, "298 K": 21.3, "600 K": 23.9, "1000 K": 24.6}, "isochoric_specific_heat_at_298_K_J_per_g_K": 0.355, "mean_on_site_force_constant_N_per_m": {"Mo": 293, "Fe": 291, "Si": 195}, "rms_displacement_along_one_axis_at_298_K_Å": {"Mo": 0.05, "Fe": 0.051, "Si": 0.06}, "rms_displacement_along_one_axis_at_0_K_Å": {"Mo": 0.03, "Fe": 0.034, "Si": 0.044}}, "structure": {"cell": {"a": 5.502}, "sites": [["Mo", "4a", 0, 0, 0], ["Fe", "4c", 0.25, 0.25, 0.25], ["Si", "4b", 0.5, 0.5, 0.5]], "relaxed_in": "r²SCAN", "starting_structure": "a calculated one from the Open Quantum Materials Database"}, "ground_state": {"method": "r²SCAN", "program": "our DFT code", "energy_above_hull_meV_per_atom": 110, "magnetic_order": "none"}, "repeats": [{"of": "harmonic phonons", "report": ["VASP repeated the harmonic phonons with r²SCAN, on our DFT code's structure, at all its wavevectors.", "Stability of the harmonic phonons in r²SCAN: no mode is imaginary at the wavevectors that were calculated, and the interpolation finds none between them, though it can miss a weak instability to a uniform strain.", "At Γ the optical modes are at 274 (×3) and 362 (×3) cm⁻¹. The whole spectrum's top is 442 cm⁻¹.", "On the zone's boundary, where a wave doubles the cell, the lowest mode at each point is 173 cm⁻¹ at L and 181 cm⁻¹ at X. The softest has 67% of its kinetic energy on Mo and 29% on Fe, and moves the atoms mostly across the wavevector. Mo moves furthest.", "The spectrum has no gap wider than 6 cm⁻¹.", "The mean frequency is 281 cm⁻¹. By element it is 217 for Mo, 288 for Fe and 338 for Si. At 298 K the root-mean-square displacement along one axis is 0.050 Å for Mo, 0.051 Å for Fe and 0.060 Å for Si.", "The zero-point energy is 52.2 meV per atom, and the vibrational free energy, with it, is 25 meV per atom at 298 K, −67 at 600 K and −248 at 1000 K. At 298 K the entropy is 20.8 and the heat capacity at constant volume 21.2 J/(K·mol of atoms), which is 85% of 3R. These leave out anharmonicity, thermal expansion and the electrons' part.", "For this check both codes moved the atoms by about 0.025 Å, and not the first run's 0.003, so our test by energy that the electrons kept their state is looser. VASP's energy at rest isn't tested, since the codes' energies can't be compared.", "VASP repeated the forces on our DFT code's structure."], "run_times": {"this_calculation": ["Our DFT code, r²SCAN single point, 14 runs: from 11 s (3 atoms, 3,456 k-points) to 90 s (12 atoms, 864 k-points) on 16 vCPUs, summing to 8.6 min.", "phonopy, phonon spectrum and thermal properties from given force constants (3 atoms): 2 s on 4 vCPUs (AMD EPYC)."]}}], "notes_on_the_results": {"notes": ["The zone's boundary is listed only where a wave doubles the cell. The softest mode there has 67% of its kinetic energy on Mo and 29% on Fe, and moves the atoms mostly across the wavevector. Mo moves furthest.", "The spectrum has no gap wider than 6 cm⁻¹.", "It's calculated as a metal, without LO–TO splitting, so if the real crystal has a gap, the top of each band of modes may be too low.", "The remaining notes are on the crystal's structure and ground state.", "The crystal lies 110 meV per atom above another structure of this formula, one from our own calculations in space group Cmcm.", "The ground state's bands, in r²SCAN, touch or overlap only slightly, and that functional can close a real gap."]}, "run_times": {"this_property": ["Our DFT code, r²SCAN single point (3 atoms, 3,456 k-points): 12 s on 4 vCPUs (Intel Xeon).", "Our DFT code, r²SCAN single point, 14 runs: from 9 s (3 atoms, 3,456 k-points) to 59 s (12 atoms, 864 k-points) on 16 vCPUs, summing to 7.4 min.", "phonopy, phonon spectrum and thermal properties from given force constants (3 atoms): 2 s on 4 vCPUs (AMD EPYC).", "phonopy, phonon density of states from given force constants (3 atoms): 2 s on 4 vCPUs (AMD EPYC).", "phonopy, phonon dispersion from given force constants (3 atoms): 2 s on 4 vCPUs (AMD EPYC).", "Together these used 2.0 vCPU-hours."]}}